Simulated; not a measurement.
{"formula": "HfTa3Ga2", "space_group": "Fmm2", "property": "relaxed structure and formation energy", "method": {"name": "r²SCAN", "program": "dft", "known_error": "On alloys and other crystals with few anions or none in our tests, it missed measured formation enthalpies by 0.05 eV per atom and volumes by 1.5% on average. Its competing phases and elements may have used any of our builds. Put on one zero, their energies agreed within 0.13 meV per atom in nine of ten, but about one magnetic run in fifty ended in another state."}, "notes": ["A learned potential took the relaxation's first steps, and DFT finished it. No distortion of lower symmetry was looked for, except any that an order of spins or orbitals brings, so the crystal may be unstable against one.", "The values with spin–orbit coupling rest on a further run, with no atom moved. All the others leave it out.", "The hull is built from a list of measured and predicted phases of these elements, in the same method. Most of those were relaxed by a learned potential and then loosely by DFT, which in a few left the potential's cell as it was.", "In our tests the cohesive energies of 22 transition metals missed by 0.4 eV per atom on average, and a compound carries its elements' errors in proportion.", "The states at the Fermi level are averaged over about 0.1 eV.", "A label such as Ta1 counts that element's sites, in the structure's order.", "The formation energy is relative to hcp Hf, bcc Ta and α-Ga.", "Our list of phases has no other structure of this formula, so none was compared."], "values": {"formation_energy_eV_per_atom": -0.358, "energy_above_hull_meV_per_atom": 21, "cohesive_energy_eV_per_atom": 6.34, "band_gap_eV": 0.0, "states_at_fermi_level_per_eV_per_atom": 0.51, "unenhanced_sommerfeld_coefficient_mJ_per_K2_per_mol_of_atoms": 1.19, "density_g_per_cm3": 13.77, "volume_Å3_per_atom": 17.3, "magnetic_order": "none", "formation_energy_with_spin_orbit_eV_per_atom": -0.364, "band_gap_with_spin_orbit_eV": 0.0, "states_at_fermi_level_with_spin_orbit_per_eV_per_atom": 0.52, "dimensions_of_bonding": 3, "is_polar": true, "nearest_neighbours_Å": {"Ga–Ga": 2.57, "Ta–Ga": 2.71, "Hf–Ga": 2.74}, "neighbours": {"Hf": "4 Ga at 2.74 Å and 11 Ta at 2.81 to 3.42 Å", "Ta1": "4 Ga at 2.72 Å, 3 Hf (1 at 2.81 and 2 at 3.06 Å) and 8 Ta (4 at 3.25, 2 at 3.34 and 2 at 3.44 Å)", "Ta2": "4 Ga (2 at 2.71 and 2 at 2.73 Å), 7 Ta at 2.79 to 3.44 Å and 4 Hf (2 at 3.23, 1 at 3.39 and 1 at 3.42 Å)", "Ga": "2 Ga at 2.57 Å, 6 Ta (2 at 2.71, 2 at 2.72 and 2 at 2.73 Å) and 2 Hf at 2.74 Å"}, "lowest_mixture_of_other_formulas": [{"formula": "Ta2Ga", "space_group": "I4/mcm", "share_of_atoms": 0.5, "formation_energy_eV_per_atom": -0.308, "structure_is_from": "OQMD"}, {"formula": "Hf3Ta2Ga3", "space_group": "P6_3/mcm", "share_of_atoms": 0.444, "formation_energy_eV_per_atom": -0.506, "structure_is_by_analogy": true}, {"formula": "Ta", "space_group": "P-42_1m", "share_of_atoms": 0.056, "formation_energy_eV_per_atom": -0.01, "lies_below_the_elements_reference": true, "structure_is_from": "the Materials Project"}], "energy_above_that_mixture_meV_per_atom": 21}, "structure": {"cell": {"a": 5.136, "b": 9.044, "c": 8.941}, "sites": [["Hf", "4a", 0, 0, 0], ["Ta", "4a", 0, 0, 0.3143], ["Ta", "8c", 0, 0.1541, 0.6539], ["Ga", "8b", 0.25, 0.25, 0.4025]], "relaxed_in": "r²SCAN", "before_relaxation": {"source": "a calculated one from the Open Quantum Materials Database", "space_group": "Fmm2", "cell": {"a": 5.163, "b": 9.085, "c": 8.984}, "sites": [["Hf", "4a", 0, 0, 0], ["Ta", "4a", 0, 0, 0.314], ["Ta", "8c", 0, 0.1538, 0.655], ["Ga", "8b", 0.25, 0.25, 0.4036]]}}, "notes_on_the_results": {"notes": ["The relaxed crystal is itself among the listed phases, one from OQMD.", "No lower state came from starting with parallel spins."]}, "run_times": {"relaxation_and_ground_state": ["The learned potential PET-MAD, first guess at the structure, which DFT may not use (6 atoms): 11 s on 4 vCPUs (Intel Xeon).", "r²SCAN single point, 5 runs (6 atoms): from 6 s (7×7×7 k-mesh, light settings) to 15 s (7×7×7 k-mesh, spin-polarised, light settings) on 4 vCPUs, summing to 63 s.", "r²SCAN relaxation (6 atoms, 320 k-points, 6 steps): 23 s on 4 vCPUs (Intel Xeon 6975P-C).", "r²SCAN single point with band energies (6 atoms, 8×8×8 k-mesh, bands at 367 k-points): 25 s on 4 vCPUs (Intel Xeon 6975P-C).", "r²SCAN single point with density of states (6 atoms, 6×6×6 k-mesh, 12×12×12 k-mesh for the density of states): 11 s on 4 vCPUs (Intel Xeon 6975P-C).", "r²SCAN+SOC single point with density of states (6 atoms, 6×6×6 k-mesh, 12×12×12 k-mesh for the density of states): 51 s on 4 vCPUs (Intel Xeon 6975P-C).", "Together these used 12 vCPU-minutes."]}}